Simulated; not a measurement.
{"formula": "Ba2PdO3", "space_group": "Immm", "property": "Seebeck coefficient against doping and temperature", "of": {"carriers": "electrons"}, "method": {"name": "Boltzmann equation at a constant relaxation time, on HSE06's bands with spin–orbit coupling, as our own script fitted them to its levels and r²SCAN's", "program": "The DFT code and BoltzTraP2 26.3.1", "known_error": "In our tests on 16 doped crystals with gaps under 1 eV in r²SCAN, it missed 66 measured coefficients by 20 μV/K in the median, and nine in ten by under 70."}, "notes": ["BoltzTraP2 interpolated the bands from 640 k-points that symmetry leaves distinct, and misses further points near the edges by about 1 meV.", "Each mass is that of one parabolic band with as many electrons and the same conductivity or Seebeck coefficient.", "While one sign of carrier conducts, the coefficient depends on how the relaxation time changes with energy, and not on its length. The second set of values has scattering in proportion to the density of states, which in doped crystals missed measurements by more, nearly always falling short, and sometimes had the wrong sign.", "Doping only moves the Fermi level in the static crystal's bands, which is crude at 10²¹ per cm³. Phonon drag and polarons are left out, and whether the crystal can be so doped or so heated isn't calculated."], "caution": "Some of these results are doubtful; see the notes after them.", "structure": {"cell": {"a": 3.847, "b": 4.102, "c": 13.313}, "sites": [["Ba", "4i", 0, 0, 0.3546], ["Pd", "2a", 0, 0, 0], ["O", "2d", 0.5, 0, 0.5], ["O", "4i", 0, 0, 0.1546]], "relaxed_in": "r²SCAN", "starting_structure": "a measured one from the Crystallography Open Database"}, "values": {"net_doping_per_cm3": [1e+18, 1e+19, 1e+20, 1e+21], "seebeck_coefficient_microvolt_per_K": {"300 K": [-522, -327, -151, -45], "600 K": [-626, -428, -238, -84], "900 K": [-681, -483, -288, -112]}, "seebeck_coefficient_with_scattering_by_density_of_states_microvolt_per_K": {"300 K": [-460, -266, -98, -31], "600 K": [-559, -362, -177, -65], "900 K": [-625, -428, -238, -102]}, "seebeck_coefficient_by_axis_microvolt_per_K": {"a": {"300 K": [-522, -326, -152, -33], "600 K": [-619, -422, -230, -49], "900 K": [-657, -459, -262, -60]}, "b": {"300 K": [-524, -329, -153, -46], "600 K": [-630, -432, -242, -86], "900 K": [-685, -487, -292, -115]}, "c": {"300 K": [-497, -300, -118, 2], "600 K": [-569, -371, -176, -8], "900 K": [-607, -409, -212, -25]}}, "conductivity_over_relaxation_time_1e18_per_ohm_m_s": {"300 K": [0.061, 0.61, 6.0, 52], "600 K": [0.058, 0.58, 5.7, 51], "900 K": [0.055, 0.55, 5.4, 50]}, "conductivity_over_relaxation_time_by_axis_1e18_per_ohm_m_s": {"a": {"300 K": [0.0049, 0.049, 0.48, 4.0], "600 K": [0.0045, 0.045, 0.44, 3.4], "900 K": [0.004, 0.04, 0.39, 2.9]}, "b": {"300 K": [0.17, 1.7, 16, 150], "600 K": [0.16, 1.6, 16, 150], "900 K": [0.15, 1.5, 15, 140]}, "c": {"300 K": [0.014, 0.14, 1.2, 3.2], "600 K": [0.0095, 0.094, 0.83, 3.0], "900 K": [0.0066, 0.065, 0.59, 2.6]}}, "undoped_seebeck_coefficient_microvolt_per_K": {"900 K": -692}, "undoped_seebeck_coefficient_with_scattering_by_density_of_states_microvolt_per_K": {"900 K": -865}, "undoped_seebeck_coefficient_by_axis_microvolt_per_K": {"a": {"900 K": 611}, "b": {"900 K": -804}, "c": {"900 K": -1016}}, "undoped_conductivity_over_relaxation_time_1e18_per_ohm_m_s": {"900 K": 0.00046}, "undoped_conductivity_over_relaxation_time_by_axis_1e18_per_ohm_m_s": {"a": {"900 K": 0.00012}, "b": {"900 K": 0.0012}, "c": {"900 K": 4.6e-05}}, "undoped_carriers_of_each_sign_per_cm3": {"900 K": 6900000000000000.0}, "fermi_level_above_the_conduction_band_bottom_eV": {"300 K": [-0.09, -0.03, 0.05, 0.24], "600 K": [-0.24, -0.12, 0.01, 0.23], "900 K": [-0.42, -0.24, -0.05, 0.22]}, "conductivity_mass_in_electron_masses": {"300 K": [0.46, 0.46, 0.47, 0.54], "600 K": [0.48, 0.49, 0.49, 0.55], "900 K": [0.51, 0.51, 0.52, 0.57]}, "seebeck_mass_in_electron_masses": {"300 K": [1.3, 1.3, 1.3, 1.5], "600 K": [1.4, 1.4, 1.4, 1.5], "900 K": [1.4, 1.4, 1.4, 1.4]}, "highest_power_factor_over_relaxation_time_1e10_W_per_m_K2_s": {"300 K": 15, "600 K": 43, "900 K": 68}, "doping_at_that_power_factor_per_cm3": {"300 K": 3e+20, "600 K": 4e+20, "900 K": 5e+20}, "seebeck_coefficient_at_that_power_factor_microvolt_per_K": {"300 K": -88, "600 K": -135, "900 K": -156}, "with_a_coefficient_of_at_least_100_microvolt_per_K": {"highest_power_factor_over_relaxation_time_1e10_W_per_m_K2_s": {"300 K": 15}, "doping_at_that_power_factor_per_cm3": {"300 K": 3e+20}, "seebeck_coefficient_at_that_power_factor_microvolt_per_K": {"300 K": -101}}, "gap_of_these_bands_eV": 1.7}, "ground_state": {"method": "r²SCAN", "program": "dft", "energy_above_hull_meV_per_atom": 0, "magnetic_order": "none"}, "notes_on_the_results": {"notes": ["The bands are r²SCAN's, corrected by a fit to HSE06's own levels at 64 k-points. Near the edges the fit misses a point that is left out of it by about 4 meV, on average.", "The bands have a gap of 1.70 eV, against a gap of 0.30 eV in r²SCAN with spin–orbit coupling.", "Within 0.3 eV of their bottom, the conduction bands have minima at the zone-boundary point k = (0, 0, 1) (one valley). Here k is in the reciprocal axes of the conventional cell. Valleys with a barrier of under 15 meV between them count as one.", "The undoped values hang on the gap, and the coefficient above all on the assumption that electrons and holes have the same relaxation time. At 900 K they hold only for a perfect crystal, since a real one's defects can outnumber so few carriers. At 900 K the coefficient can be tens of μV/K off, since the sums count no state over 18 kT from the Fermi level. At 300 and 600 K the gap is too wide for the sums to give them.", "The values without an axis are for grains of all orientations side by side. It can conduct under 5% as well along a and along c as it does at best, so the coefficient there is of little use.", "The highest power factor is sought among the dopings of 10¹⁷ to 10²¹ per cm³ that give the coefficient the carriers' own sign, and leave the Fermi level within 0.5 eV of the gap. At 300 K its coefficient is under 100 μV/K in size, so the carriers' own conduction of heat would leave a poor thermoelectric.", "The remaining notes are on the crystal's structure and ground state.", "In r²SCAN, a gap as narrow as this crystal's is often half the real one, or less."]}, "run_times": {"this_property": ["r²SCAN+SOC single point with band energies, 7 runs (6 atoms, 200 k-points): from 9 s (bands at 73 k-points) to 18 s (bands at 127 k-points) on 16 vCPUs, summing to 88 s.", "Gaussian-process model of a hybrid's correction to the bands, 3 runs: 2 s each on 4 vCPUs (Intel Xeon), summing to 6 s.", "HSE06+SOC single point with band energies, 2 runs (6 atoms, 64 k-points, light settings): 48 s (bands at 20 k-points) and 62 s (bands at 27 k-points) on 16 vCPUs (AMD EPYC).", "BoltzTraP2, band interpolation and Boltzmann transport (6 atoms, 5 bands, 640 irreducible k-points): 31 s on 4 vCPUs (Intel Xeon).", "BoltzTraP2, band interpolation and search for valleys (6 atoms, 5 bands, 640 irreducible k-points): 26 s on 4 vCPUs (Intel Xeon).", "Together these used 57 vCPU-minutes."]}}